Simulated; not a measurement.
{"formula": "CaHfSiO5", "space_group": "C2/c", "property": "refractive index and optical absorption", "method": {"name": "r²SCAN by independent particles, moved to HSE06's gap, without excitons, local fields, phonons or spin–orbit coupling", "program": "dft", "known_error": "In our tests on 54 crystals with direct gaps over 1.2 eV, it missed the refractive index measured below the gap by 3% on average, while Abbe numbers were about a quarter too high, and absorption near the edge was often only half the measured."}, "notes": ["The onsets share the error of HSE06's gap. In our tests on 19 crystals other than halides to which it gave over 6 eV, HSE06 missed the measured gap, mostly an edge of absorption, by 0.65 eV on average, and was usually too narrow.", "The remaining notes are on the crystal's structure and ground state.", "The gap in r²SCAN is typically 20 to 30% too narrow, by our tests."], "structure": {"cell": {"a": 6.738, "b": 8.904, "c": 7.367, "beta": 113.47}, "sites": [["Ca", "4e", 0, 0.3342, 0.25], ["Hf", "4a", 0, 0, 0], ["Si", "4e", 0, 0.6795, 0.25], ["O", "4e", 0, 0.0867, 0.25], ["O", "8f", 0.1064, 0.2141, 0.6302], ["O", "8f", 0.1753, 0.4345, 0.907]], "relaxed_in": "r²SCAN", "starting_structure": "a calculated one from the Alexandria database"}, "values": {"refractive_index_at_long_wavelengths": 1.79, "electronic_permittivity": 3.19, "refractive_index_at_589_nm": 1.81, "refractive_index_at_589_nm_by_polarisation": {"nearly perpendicular to the bc plane": 1.78, "along b": 1.81, "at 8° from c": 1.83}, "birefringence_at_long_wavelengths": 0.052, "birefringence_at_589_nm": 0.056, "abbe_number": 55, "onset_of_direct_absorption_at_1_per_μm_eV": 6.9, "onset_above_band_gap_eV": 0.19, "onset_of_direct_absorption_at_10_per_μm_eV": 7.29, "direct_absorption_at_589_nm_per_μm": 0, "efficiency_of_an_ideal_solar_cell_0.5_μm_thick_by_direct_absorption_percent": 0.0}, "ground_state": {"method": "r²SCAN", "program": "dft", "energy_above_hull_meV_per_atom": 7, "magnetic_order": "none"}, "notes_on_the_results": {"notes": ["Every transition is moved up by 1.13 eV, which makes the least direct gap 6.73 eV, as in HSE06. That is also its band gap, to within 0.02 eV.", "The transition across r²SCAN's least direct gap, at Γ, is weak: its Kane energy 2|p|²/m is 0.43 eV, as a mean over polarisations. The first transition at that point whose mean Kane energy is 1 eV or more lies 0.55 eV higher.", "Some polarisation reaches 1 per μm at 6.78 eV, and at 7.09 eV all of them do, a spread of 0.32 eV. The first polarisation lies at 21° from a and the last along b, 90° apart.", "Up to 14 eV, the mean ε₂, smoothed, has peaks of 4.9 at 8.1 eV, 3.7 at 9.4 eV and 3.3 at 13.0 eV."]}, "run_times": {"this_property": ["HSE06 single point with band energies (16 atoms, 30 k-points, bands at 7 k-points): 16 s on 16 vCPUs (AMD EPYC).", "r²SCAN single point with independent-particle optics, 2 runs (16 atoms, 100 k-points): 23 s (1 k-point for the optics, 52 empty bands) and 6.9 min (69 empty bands) on 4 vCPUs (AMD EPYC).", "Together these used 33 vCPU-minutes."]}}